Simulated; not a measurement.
{"formula": "Ti8C3P2N3", "space_group": "P-3m1", "property": "Bader charges", "method": {"name": "r²SCAN, with Bader's analysis of the density", "program": "our DFT code", "known_error": "In our tests on over 100 crystals, our DFT code's and VASP's mean charges of an element differed by 0.01 e in the median, and by about 0.3 e at most, in perchlorates, where our DFT code's match a calculation with all the electrons."}, "notes": ["Sites are numbered by element in the order of the structure's list, and are given only where an element's atoms differ by 0.05 e or more.", "A Bader charge is not an oxidation state: in a salt it's usually smaller, and in an alloy it also counts how the atoms share the space.", "Our own script averages the atoms' charges, and gives any maximum of the density on a bond between two like atoms of a non-metal or metalloid to those atoms.", "Electrons between the atoms, as in an electride, count as an atom's unless the density has a maximum there."], "structure": {"cell": {"a": 3.094, "c": 21.282}, "sites": [["Ti", "2c", 0, 0, 0.1704], ["Ti", "2c", 0, 0, 0.3341], ["Ti", "2d", "1/3", "2/3", 0.0568], ["Ti", "2d", "1/3", "2/3", 0.4423], ["C", "1a", 0, 0, 0], ["C", "2d", "1/3", "2/3", 0.8818], ["P", "2d", "1/3", "2/3", 0.2531], ["N", "1b", 0, 0, 0.5], ["N", "2d", "1/3", "2/3", 0.6124]], "relaxed_in": "r²SCAN", "starting_structure": "a calculated one from the Open Quantum Materials Database"}, "values": {"mean_charges_e": {"Ti": 1.72, "C": -1.86, "P": -1.31, "N": -1.84}, "charges_of_unlike_sites_e": {"Ti1": 1.65, "Ti2": 1.61, "Ti3": 1.77, "Ti4": 1.83}, "mean_basin_volumes_Å3": {"Ti": 8.2, "C": 12.7, "P": 18.6, "N": 11.8}}, "ground_state": {"method": "r²SCAN", "program": "our DFT code", "energy_above_hull_meV_per_atom": 65, "magnetic_order": "none"}, "run_times": {"this_property": ["Our DFT code, r²SCAN single point with Bader charges (16 atoms, 729 k-points): 9 s on 16 vCPUs (AMD EPYC)."]}}